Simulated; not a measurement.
{"step": "RuCl2(CO)3* + SiCl3* → RuCl(CO)3* + SiCl4*", "face": "CsCl-type RuSi(110)", "about": "Part of a network of reactions for the thermal atomic layer deposition of RuSi on itself. The slab was cut from the crystal at rev-vdW-DF2's lattice (a = 2.931 Å), and is 6.3 Å thick, with its lowest 50% of atoms held and Ru and Si outermost. In rev-vdW-DF2 it had the lowest surface energy of 8 endings of 5 low-index faces that aren't polar, each in its smallest cell, at chemical potentials midway between those of the film's equilibria with its two neighbouring solids. In rev-vdW-DF2's tests of this slab with Cl, CO and an adatom, a finer k-mesh than the energies' moved an energy of adsorption by up to 0.03 eV (1.5%), a wider cell (where the site was the same) by 0.02 eV (1.1%), and more held layers by 0.04 eV (2.2%), where the percentages are of those energies' mean size. The film is taken to be this form of the crystal, though it may grow in another, or be amorphous.", "method": "Plane-wave PAW DFT in our DFT code. rev-vdW-DF2 made the structures and vibrations, from starts that learned potentials proposed, and r²SCAN+rVV10, optB88-vdW and RPBE are single points on those structures. optB88-vdW is close kin to rev-vdW-DF2, so their agreement shows little, and RPBE has no dispersion, so it binds large fragments too weakly. A star marks what is adsorbed. Each fragment is alone in its cell on a clean face, where a film that grows is crowded and rough. Energies are electronic, with no zero-point energy unless they say so. The slab is Ru56Si56, with its lowest 56 atoms held, in a cell of 1.70 nm² by 25 Å, with a dipole correction. Its k-mesh is 2×2 shifted for structures and 3×3 for energies, which are extrapolated from a Gaussian smearing of 0.2 eV. Each energy had a search for lower electronic states. rev-vdW-DF2's also tested for a magnet, and the other methods have spin only where it found one. Wavenumbers are with the slab held still, so by the reduced mass the stretch of a bond to one of its atoms is too low, by up to about half where that atom is much the lighter. Reactants and products are each at their lowest found, and apart, from runs that aren't among those timed here. For a metal complex that any cycle doses, a whole silane, H2, O2, O3 and N2O, that is only among the forms in which it lands from the gas. Atoms count as bonded within 1.22 times the sum of their covalent radii plus 0.1 Å, and hollows of different stacking aren't told apart.", "search": "The learned potential PET-MAD began 18 scans and 40 guesses with the bonds half made, and refined the lowest, which it also tried at 24 other places. Another learned potential climbed from 32 copies of the lowest tops. DFT tried 1 of the lowest paths, and a lower one may exist. Moves between sites and conformers are taken to be faster than the step. One calculator jumped between all these structures, which is the likely cause of any warning on its trajectory's energy.", "known_errors": ["Against 15 barriers of small molecules on Ru, Rh, Ir and NiAl, derived from measurements (three are those of functionals that match molecular beams, one of them RPBE), the mean absolute error was 0.41 eV (46% of the mean size) in rev-vdW-DF2, 0.50 (55%) in r²SCAN+rVV10, 0.35 (39%) in optB88-vdW and 0.16 (18%) in RPBE. On average rev-vdW-DF2 put the 7 from the gas 0.56 eV (77%) too low, the 5 splittings on the surface 0.29 eV (31%) too low and the 3 recombinations 0.28 eV (22%) too high. In rev-vdW-DF2, 29 differences between them of over 0.2 eV (0.87 on average) were 58% off, and 86% had the right sign. So rev-vdW-DF2 missed our pass mark (0.2 eV and 25%, with differences under 50% off and 85% right in sign). RPBE met it. Trends between faces are barely tested. No measured case had a halogen, a precursor or a large ligand, or was on Mo or a silicide.", "In all 26 whole reactions that were checked against tabulated enthalpies (of metal halides, carbonyls and RuO₄), all four methods put the way from the gaseous precursor to the film too far uphill, by a mean 1.6 to 1.9 eV a molecule (47% to 57% of the mean size). Their spread doesn't show this error, and how it's shared among the steps is unknown.", "A random 162 steps were searched again on PET-MAD alone, about three times as hard and from another seed. In rev-vdW-DF2 its top was over 0.1 eV lower (about 14% of a typical barrier) in 24, and that much higher in 11. Only 10 of the lower ones were converged saddles that lead to the products, and those were at most 0.5 eV lower.", "As a test of the program alone, VASP made r²SCAN+rVV10 single points on the same structures for 1099 steps of smaller fragments without spin. Its barriers differed from our DFT code's by a mean 0.004 eV (0.6% of their mean size), and by at most 0.03."], "outcome": "On the lowest proposed path DFT couldn't converge this step's saddle, so the barrier is only an estimate, which may be too high or too low. The top is no stationary point: DFT relaxed it with its reacting coordinates held where PET-MAD's path was highest, and with springs on any other bond within the adsorbate that was about to part. ", "reaction_energy_eV": {"rev-vdW-DF2": 0.92, "r²SCAN+rVV10": 0.84, "optB88-vdW": 0.83, "RPBE": 0.37, "range": "0.55 eV, 74% of their mean size (0.09 eV without RPBE)", "signs": "agree"}, "in_rev-vdW-DF2": {"apart": {"RuCl2(CO)3*": "Ru to 2 Ru and 1 Si; C to 1 Ru (×2); Cl to 1 Ru (×2)", "SiCl3*": "Cl to 1 Ru; Si to 1 Ru", "RuCl(CO)3*": "Ru to 2 Ru and 1 Si; C to 1 Ru (×2); Cl to 1 Ru", "SiCl4*": "no bond to the slab"}, "at_the_top": {"bonds_to_the_slab_Å": {"Ru1–Si(s)": [2.38], "Ru1–Ru(s)": [2.87, 2.9], "C4–Ru(s)": [2.24], "C6–Ru(s)": [2.1], "Cl8–Ru(s)": [2.48], "Cl9–Ru(s)": [2.55], "Si11–Ru(s)": [2.39], "Cl12–Ru(s)": [2.44]}, "own_bonds_Å": {"Ru1–C2": 1.96, "C2–O3": 1.14, "Ru1–C4": 1.96, "C4–O5": 1.17, "Ru1–C6": 2.0, "C6–O7": 1.18, "Ru1–Cl9": 2.5, "Cl8–Si11": 2.58, "Cl10–Si11": 2.08, "Si11–Cl12": 2.59, "Si11–Cl13": 2.07}, "bader_charge_e": -1.33, "bader_charges_e": {"Ru1": 0.48, "C2": 0.99, "O3": -1.07, "C4": 0.79, "O5": -1.09, "C6": 0.77, "O7": -1.08, "Cl8": -0.54, "Cl9": -0.47, "Cl10": -0.72, "Si11": 1.84, "Cl12": -0.52, "Cl13": -0.72}, "work_function_eV": {"clean": 5.13, "with_it": 5.82}, "d_band_centre_of_the_bonded_atoms_when_clean_eV": -1.32, "largest_move_of_a_slab_atom_Å": 0.17, "wavenumbers_cm-1": "128i 32 39 49 58 60 68 72 82 89 96 111 113 136 140 150 157 173 183 186 216 219 233 249 262 310 329 344 395 417 431 451 495 501 507 525 1798 1829 2032", "structure_Å": "Ru1 0.00 0.00 2.07; C2 0.79 -0.01 3.87; O3 1.24 -0.02 4.92; C4 0.19 1.95 2.18; O5 0.25 2.90 2.87; C6 -1.99 0.20 2.10; O7 -2.79 0.23 2.97; Cl8 3.27 -1.47 2.37; Cl9 -0.13 -2.49 2.27; Cl10 4.15 1.53 3.48; Si11 5.24 0.20 2.31; Cl12 7.26 1.81 2.34; Cl13 6.31 -1.07 3.56; Si(s) 0.49 -0.67 -0.16; Ru(s) 0.38 1.94 -0.05; Ru(s) -1.97 0.20 0.00; Ru(s) 2.85 -1.47 -0.08; Ru(s) 0.43 -3.26 -0.10; Ru(s) 5.23 0.20 -0.08; Ru(s) 7.62 1.86 -0.07"}}, "notes": ["SiCl4* is taken as it lands from the gas, with no full bond from its Si to the slab. A form with one may be much lower, and may be the one in which it lands on another face.", "Whatever has over nine atoms other than H is in a wider cell than the rest. Each energy is taken against its own cell's clean slab.", "Past the top further bonds part, to give RuCl(CO)3* + SiCl3* + Cl*, so the path doesn't end at the equation's products, and any backward rate follows only from detailed balance. ", "In rev-vdW-DF2, r²SCAN+rVV10, optB88-vdW the top lies below the reactants or the products, so the barrier is only the rise to the higher of those."], "run_times": ["a search for a fragment's poses with the learned potential PET-MAD (121 atoms): 1,735 s on 16 vCPUs (AMD EPYC).", "a search for a step's saddles with the learned potential PET-MAD (125 atoms): 2,757 s on 16 vCPUs (AMD EPYC).", "rev-vdW-DF2 search for a saddle and its ends in our DFT code, with the learned potential PET-MAD choosing the steps, 2 runs (125 atoms): 1,722 to 7,154 s each on 16 vCPUs (AMD EPYC).", "rev-vdW-DF2 relaxation of a slab in our DFT code (112 atoms): 51 s on 16 vCPUs (AMD EPYC).", "rev-vdW-DF2 single point on a slab in our DFT code, with a search for lower electronic states, 3 runs (112 to 125 atoms): 32 to 535 s each on 16 vCPUs (AMD EPYC).", "r²SCAN+rVV10 single point on a slab in our DFT code, with a search for lower electronic states, 2 runs (112 to 125 atoms): 232 to 420 s each on 16 vCPUs (AMD EPYC).", "optB88-vdW single point on a slab in our DFT code, with a search for lower electronic states, 2 runs (112 to 125 atoms): 64 to 111 s each on 16 vCPUs (AMD EPYC).", "RPBE single point on a slab in our DFT code, with a search for lower electronic states, 2 runs (112 to 125 atoms): 51 to 107 s each on 16 vCPUs (AMD EPYC).", "searches for saddles and their ends with a learned potential, and not DFT (125 atoms): 26 s on one shared H100.", "rev-vdW-DF2 force constants of an adsorbate by finite differences in our DFT code, 3 runs (125 atoms): 791 to 1,409 s each on 16 vCPUs (AMD EPYC, Intel Xeon)."]}